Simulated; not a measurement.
{"property": "adsorption energy", "adsorbate": "SiH2I2", "adsorbate_name": "diiodosilane", "adsorbate_formula": "H2I2Si", "surface": "a free monolayer of h-BN", "series": ["Adsorption of the disubstituted silanes, SiH2X2, on a free monolayer of h-BN, changing the group X", "Adsorption of SiH2I2 on layered materials, changing the material"], "definition": "The energy of the slab with one adsorbate, less those of the relaxed clean slab and the free adsorbate, so that a negative one means binding. It has no zero-point, thermal or spin–orbit term.", "method": "Plane-wave PAW DFT, with a dipole correction and Gaussian smearing of 0.01 eV, extrapolated to none. r²SCAN+rVV10 relaxed the slabs at a cutoff of 570 eV with the Γ point. rev-vdW-DF2, RPBE-D3, HSE06-D3 and ωB97M-V are self-consistent single points on those structures, at 510 eV (570 for ωB97M-V). D3 is the dftd3 library's, with zero damping for RPBE and Becke–Johnson damping for HSE06. The free adsorbate is in a box, at Γ. The DFT code's cutoffs are the middle of a smooth edge, and its single points have its search for lower electronic states. The slab's runs have no spin, and that with the adsorbate was tested for a magnetic state.", "slab": "The sheet has the bulk crystal's lattice, and one atom is held so that it can't drift. Its cell has 25 B and 25 N, and one adsorbate on one side, which is 0.74 per nm².", "search": "The learned potential PET-MAD with D3 proposed poses from 80 starts and 48 further moves. DFT took a few steps in 10 trials, and went on to relax 4. The search was for the whole molecule, and didn't look for its reactions, whose products may lie much lower. Starts were put in contact, so a barrier may lie between the gas and a structure here.", "known_errors": "Against 9 measured energies of hydrocarbons, N₂ and CO on graphite or graphene, r²SCAN+rVV10 passed our check. It missed them by 0.01 eV on average (3% of their mean), and changes between like cases by 0.02 eV (7%). The other methods' errors in the energies were 6% in rev-vdW-DF2 and 6% in RPBE-D3. None of those adsorbates had I or Si, so this case counts as unchecked. In 76 adsorptions of molecules on silicon and, less often, its oxide and nitride, mostly weak ones, the mean differences from our values corrected to CCSD(T) were 8% (0.05 eV) for r²SCAN+rVV10, 10% for rev-vdW-DF2, 12% for ωB97M-V, 15% for RPBE-D3 and 17% for HSE06-D3. In 70 random cases, two searches that were at least as thorough as this one differed by over 0.05 eV in five (by up to 1.2 eV, or about 50%), and in a sixth only one of them found a minimum with the molecule whole. So a lower structure is missed in a few per cent or more. In 25 cases, 1.3 to 2 times the area moved the energy by 0.02 eV on average (1%), and 0.19 at most. In 27 cases on nine crystalline faces, a slab half as thick again moved it by 0.01 eV on average (1%) and 0.08 at most, but on rutile TiO₂(110) the thickness moved it by up to 0.3 eV (12%).", "adsorption_energy_eV": {"r²SCAN+rVV10": -0.39, "rev-vdW-DF2": -0.38, "RPBE-D3": -0.39, "HSE06-D3": -0.54, "ωB97M-V": -0.49}, "agreement": "The 5 functionals agree on the sign. They span 0.16 eV, or 41% of r²SCAN+rVV10's value.", "in_r²SCAN+rVV10": {"geometry": {"about": "A bond here is a distance within 0.4 Å of the sum of two covalent radii, or 0.3 Å with H.", "binding": "No atom of it is within bonding distance of the surface, and it has no ordinary hydrogen bond.", "pair_that_comes_nearest_to_a_bond_ang": {"adsorbate I to surface B": 3.69}, "height_of_its_lowest_I_over_the_outermost_B_and_N_ang": 3.65, "its_most_changed_bonds_free_and_adsorbed_ang": {"I–Si": [[2.435, 2.438], [2.435, 2.438]], "Si–H": [[1.475, 1.477], [1.475, 1.475]]}, "largest_move_in_the_slab_but_for_H_ang": {"B": 0.04}, "shortest_distance_to_its_periodic_images_ang": 8.55}, "parts_of_the_energy_eV": {"straining_the_slab": 0.0, "straining_the_adsorbate": 0.0, "joining_the_two_in_those_shapes": -0.39}, "rVV10's_term_within_the_whole_eV": -0.27, "bader_charges_e": {"net_on_the_adsorbate's_atoms": 0.02}, "dipole_of_the_free_adsorbate_debye": 0.78, "shift_of_the_vacuum_level_on_adsorption_eV": -0.01, "vibrations": {"about": "Harmonic and unscaled. The slab is fixed. Modes against the surface are rough, and those under 100 cm⁻¹ aren't listed.", "free_per_cm": [2261, 2242, 929, 792, 664, 497, 395, 326], "adsorbed_per_cm": [2261, 2240, 924, 786, 661, 497, 391, 325], "change_of_zero_point_energy_on_adsorption_eV": 0.01}, "structure": {"about": "In Å, from the slab's nearest atom, with z along the outward normal.", "cell_ang": [[12.503, 0.0, 0.0], [-6.251, 10.828, 0.0], [0.0, 0.0, 21.0]], "adsorbate": ["Si -1.56 -1.22 3.82", "H -1.03 -0.78 5.12", "H -0.82 -0.60 2.69", "I -3.89 -0.54 3.67", "I -1.30 -3.64 3.67"], "nearest_atoms_of_the_slab": ["N 0.00 0.00 0.00", "B 0.00 -1.44 -0.01", "B -1.25 0.72 0.00", "N -1.25 -2.17 -0.02", "N -2.50 0.00 -0.01", "B -2.50 -1.44 -0.02", "B 1.25 0.72 0.02", "B -1.25 -3.61 -0.02", "N 1.25 -2.17 0.01", "N -1.25 2.17 0.03", "N -5.00 0.00 0.00", "B -3.75 0.72 0.01"]}}, "orbital_levels_from_the_vacuum_eV": {"about": "A thin slab's edges differ from a thick crystal's, and may be those of either face. An empty level within 1.2 eV of the vacuum is left out.", "r²SCAN+rVV10": {"clean_slab_over_the_whole_zone": {"highest_filled": -6.03}, "free_adsorbate": {"highest_filled": -6.93, "lowest_empty": -2.03}, "clean_slab_on_the_mesh": {"highest_filled": -6.44}, "with_the_adsorbate_on_the_mesh": {"highest_filled": -6.43, "lowest_empty": -2.13, "shares_of_those_on_the_adsorbate": [0.02, 0.95]}}, "HSE06": {"clean_slab_over_the_whole_zone": {"highest_filled": -6.57}, "free_adsorbate": {"highest_filled": -7.38, "lowest_empty": -1.9}, "clean_slab_on_the_mesh": {"highest_filled": -7.0}, "with_the_adsorbate_on_the_mesh": {"highest_filled": -7.0, "lowest_empty": -1.94, "shares_of_those_on_the_adsorbate": [0.04, 0.94]}}}, "runs_below": "They are those on the slab with its adsorbate, and any that ran out of memory. The references' had like inputs, and are left out with their warnings. The first steps were stopped after six on purpose, which the DFT code can call a failure.", "run_times": ["search for poses with the learned potential PET-MAD-S 1.6.0 and D3 (55 atoms): 407 s on 16 vCPUs (AMD EPYC).", "r²SCAN+rVV10 first steps from several poses in the DFT code, 3 runs (55 atoms): 165 to 824 s each on 8 vCPUs (AMD EPYC, Intel Xeon).", "r²SCAN+rVV10 relaxation, 4 runs (55 atoms): 28 to 49 s each on 8 vCPUs (AMD EPYC, Intel Xeon).", "r²SCAN+rVV10 forces at displaced structures, for vibrations, in the DFT code (55 atoms): 820 s on 8 vCPUs (Intel Xeon).", "r²SCAN+rVV10 single point, 2 runs (55 atoms): 61 to 115 s each on 8 vCPUs (AMD EPYC).", "rev-vdW-DF2 and RPBE single points (55 atoms): 23 s on 8 vCPUs (AMD EPYC).", "HSE06 single point (55 atoms): 119 s on 8 vCPUs (AMD EPYC).", "ωB97M-V single point (55 atoms): 504 s on 8 vCPUs (AMD EPYC)."]}